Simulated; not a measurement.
{"formula": "SrNiUSe3", "space_group": "Cmcm", "property": "band gap", "method": {"name": "HSE06, without phonons or spin–orbit coupling", "program": "dft", "known_error": "We have no test on such magnets, and in our tests on four magnetic dioxides of actinides HSE06 missed the measured gap by 0.3 eV on average."}, "notes": ["The least direct gap is taken within one spin.", "HSE06 can open a false gap in a magnetic chalcogenide, pnictide or intermetallic compound of V, Cr, Fe, Co or Ni that is really a metal, or make a real gap far too wide: in one of our tests three times the measured one.", "Spin–orbit coupling, which is left out, splits a partly filled f shell, and may change this gap markedly.", "Coordinates of k are in the reciprocal axes of the conventional cell.", "The remaining notes are on the crystal's structure and ground state.", "A partly filled 5f shell has several states in r²SCAN, and a calculation can end in one that is up to 0.1 eV per atom above the lowest, with another gap and another ranking of the magnetic orders.", "The ground state's moments on uranium are the spins alone, without the orbital moments that spin–orbit coupling brings. The real moments on uranium, and their order, may be quite different, or they may vanish.", "r²SCAN puts the filled 5f levels of uranium too high and the empty ones too low, so the real gap may be much wider than r²SCAN's.", "r²SCAN can choose the wrong magnetic order, or give one to a crystal that really has none."], "caution": "The crystal's structure or ground state is in some doubt; see the notes after the results.", "structure": {"cell": {"a": 4.052, "b": 13.565, "c": 10.585}, "sites": [["Sr", "4c", 0, 0.253, 0.25], ["Ni", "4c", 0, 0.5263, 0.25], ["U", "4a", 0, 0, 0], ["Se", "4c", 0, 0.9258, 0.25], ["Se", "8f", 0, 0.3605, 0.5745]], "relaxed_in": "r²SCAN", "starting_structure": "a calculated one from the Alexandria database"}, "values": {"band_gap_eV": 0.97, "gap_type": "indirect", "valence_top_at": "Γ", "conduction_bottom_at": "zone-boundary point k = (0, 1, 0)", "least_direct_gap_eV": 1.02, "least_direct_gap_at": "zone-boundary point k = (0, 1, 0.5)", "band_gap_with_spin_orbit_eV": null}, "ground_state": {"method": "r²SCAN", "program": "dft", "energy_above_hull_meV_per_atom": 47, "band_gap_eV": 0.29, "band_gap_with_spin_orbit_eV": 0.27, "magnetic_order": "ferrimagnetic", "kind_of_order_is_decided_in_this_method": false}, "notes_on_the_results": {"notes": ["Both edges belong to the majority spin.", "HSE06 with spin–orbit coupling isn't set up here for magnets. The change that the coupling makes in r²SCAN would leave a gap of 0.94 eV, but what it does to this partly filled shell there needn't hold in HSE06.", "The remaining notes are on the crystal's structure and ground state.", "The magnetic order is undecided, since the lowest states are too close to rank with confidence.", "The gap depends on the order: in r²SCAN and on the same k-points, another state, with opposed spins and no net moment, has a gap that is 0.10 eV wider."]}, "run_times": {"this_property": ["HSE06 single point with band energies, 2 runs (12 atoms, 24 k-points, bands at 5 k-points, spin-polarised): 10 to 11 min each on 16 vCPUs (Intel Xeon).", "PBEsol+U single point, 2 runs (12 atoms, 12 k-points, spin-polarised): 12 s to 2.8 min each on 4 vCPUs (AMD EPYC).", "PBEsol+U search for the lowest filling of the orbitals (12 atoms, 12 k-points, spin-polarised, light settings): 3.5 min on 4 vCPUs (AMD EPYC).", "Together these used 6.3 vCPU-hours."]}}